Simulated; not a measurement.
{"reaction": "ZrF4 → ZrF3 + F", "what": "Loss of F from zirconium tetrafluoride as a radical, in the gas", "about": "Each species is calculated as one uncharged molecule in vacuum, in its lowest form found, whatever its form in a real solid, liquid or vapour. Molecules are chosen to fill series, and some have never been made.", "series": ["Loss of F from MF4 as a radical, in the gas", "Loss of X from ZrF3X as a radical, in the gas", "Loss of X from ZrX4 as a radical, in the gas", "Loss of F from ZrF3Z as a radical, in the gas", "Loss of F from ZrFZ3 as a radical, in the gas", "Loss of F from ZrFₙ(OH)₄₋ₙ as a radical, in the gas", "Loss of F from ZrFₙCl₄₋ₙ as a radical, in the gas", "Loss of F from ZrFₙCp₄₋ₙ as a radical, in the gas", "Loss of F from ZrFₙ as a radical, in the gas"], "method": {"program": "The DFT code, in Gaussian basis sets, with all electrons and scalar relativity (X2C).", "structures": "Shapes, conformers and spins were searched with the learned potential OrbMol-v2. The lowest few of each spin were then relaxed in PBE0-D3(BJ), which also gave the harmonic vibrations. That used x2c-TZVPPall on C and H, and the energies' basis on other atoms.", "energies": "Single points on those structures, each with a search for lower electronic states, in x2c-TZVPPall (quadruple zeta from K on) with added diffuse functions, and with no counterpoise correction. Open shells are unrestricted, and so is a singlet where that lowers it. Each species has the spin that is lowest in ωB97M-V, which is the main method. ωB97M(2) is a double hybrid. Its second-order term can fail badly for a partly filled d shell, above all in the first row.", "CCSD(T)": "On restricted Hartree–Fock orbitals, in x2c-TZVPPall, plus MP2's change on going to x2c-QZVPPall with added diffuse functions. Hf to Hg instead have cc-pwCVTZ-PP and cc-pwCVQZ-PP, with core potentials. The valence is correlated, with any shells just under it, and the rest is frozen. It isn't extrapolated to a complete basis.", "thermal_terms": "An ideal gas at 1 bar, of rigid rotors with PBE0-D3(BJ)'s unscaled harmonic vibrations. The entropy of modes under about 100 cm⁻¹ is damped by Grimme's formula. Only one conformer counts, so entropies and free energies of floppy molecules are rough. All the methods share these terms, and the spin–orbit shift.", "charges_and_bond_orders": "Intrinsic charges and spin populations come from the DFT code's own form of intrinsic atomic orbitals, and bond orders are Wiberg–Mayer indices in similar orbitals.", "spin_orbit_coupling": "Its shift is that of self-consistent two-component PBE0, in a triple-zeta basis with spin–orbit core potentials on heavy atoms. A light degenerate radical has its first-order lowering instead, and a free F, Cl or Br atom has its hydride's shift plus that lowering (an atom's from the DFT code's built-in PBE atom)."}, "check_against_measurements": "This reaction counts as unchecked, as the check had too few cases like it. On 30 measured transition metals' bond enthalpies (nearly all to F, Cl or methyl, and none of them to Zr or Hf), ωB97M-V is off by a mean of 18 kJ/mol (4.8%), and passes the marks that were set beforehand.", "check_of_the_search": "Of 139 random reactions that were searched again, with 2.5 times the effort and other random starts, 0 of 263 species and 2 of 32 saddles came out over 4 kJ/mol lower. The largest fall in a barrier was 41 kJ/mol (13%). The reaction enthalpies moved by a mean of 0.1 kJ/mol (0.04%). That leaves out 1 whose repeat hadn't ended.", "products_less_reactants": {"enthalpy_at_298_K_kJ_per_mol": {"ωB97M-V": 651.7, "PBE0-D3(BJ)": 638.2, "r²SCAN-D4": 650.7, "ωB97M(2)": 648.6, "CCSD(T)": 650.5}, "agreement": "The 5 values agree on its sign. They span 14 kJ/mol, or 2% of ωB97M-V's.", "its_parts_kJ_per_mol": {"ωB97M-V electronic energy": 657.0, "spin–orbit shift": -1.7, "PBE0-D3(BJ) zero-point energy": -7.2, "heating to 298 K": 3.7}, "PBE0-D3(BJ)_entropy_at_298_K_J_per_mol_K": 148, "ωB97M-V_Gibbs_energy_at_1_bar_kJ_per_mol": {"298 K": 608, "500 K": 578, "700 K": 549}, "D3(BJ)_dispersion's_part_of_PBE0's_value_kJ_per_mol": 1.9}, "the_broken_bond_in_PBE0-D3(BJ)": {"ligand": "F", "distances_Å": {"Zr–F": 1.891}, "bond_order": 0.84, "relaxed_force_constant_N_per_m": 410, "ligand's_intrinsic_charge_e": -0.49, "ligand's_Bader_charge_e": -0.7, "electronic_energy_to_part_the_unrelaxed_fragments_kJ_per_mol": 663, "their_relaxation_afterwards_kJ_per_mol": {"the rest": -20, "the ligand": 0}}, "ceilings_on_the_rate": {"method": "A rough ceiling, as no path was searched: the equilibrium constant, times the rate at which the two products would rejoin if every collision of hard spheres 5 Å across did so, and at most kT/h. A barrier to rejoining, a change of spin or the need to line up makes the real rate lower, perhaps by powers of ten. It's the forward rate alone, in the high-pressure limit, so a small molecule at a reactor's pressure can be far slower, and a surface far faster. The rates aren't checked against measurements, and an error of 10 kJ/mol changes one 8-fold at 300 °C. The methods share their entropies, whose error can be tenfold too, and isn't in the spread.", "200 °C": {"log10_of_the_rate_per_s": {"ωB97M-V": -54.3, "PBE0-D3(BJ)": -52.8, "r²SCAN-D4": -54.2, "ωB97M(2)": -53.9, "CCSD(T)": -54.1}, "spread_across_methods_in_powers_of_ten": 1.5, "in_ωB97M-V": {"set_by": "the products' parting", "ΔH_kJ_per_mol": 652, "log10_of_the_prefactor_of_exp(−ΔH/RT)_per_s": 17.7}}, "300 °C": {"log10_of_the_rate_per_s": {"ωB97M-V": -41.8, "PBE0-D3(BJ)": -40.6, "r²SCAN-D4": -41.7, "ωB97M(2)": -41.5, "CCSD(T)": -41.7}, "spread_across_methods_in_powers_of_ten": 1.2, "in_ωB97M-V": {"set_by": "the products' parting", "ΔH_kJ_per_mol": 652, "log10_of_the_prefactor_of_exp(−ΔH/RT)_per_s": 17.6}}, "400 °C": {"log10_of_the_rate_per_s": {"ωB97M-V": -33.0, "PBE0-D3(BJ)": -32.0, "r²SCAN-D4": -32.9, "ωB97M(2)": -32.8, "CCSD(T)": -32.9}, "spread_across_methods_in_powers_of_ten": 1.1, "in_ωB97M-V": {"set_by": "the products' parting", "ΔH_kJ_per_mol": 652, "log10_of_the_prefactor_of_exp(−ΔH/RT)_per_s": 17.6}}}, "species": [{"species": "ZrF4", "name": "zirconium tetrafluoride", "formula": "F4Zr", "spin": "singlet", "starts_relaxed": {"by the learned potential": 16, "by DFT, until clearly higher": 3}, "in_PBE0-D3(BJ)": {"bonds_to_the_centre": [{"ligand": "F", "count": 4, "distances_Å": {"Zr–F": 1.891}, "bond_order": 0.84, "relaxed_force_constant_N_per_m": 410, "ligand's_intrinsic_charge_e": -0.49}], "angles_degrees": {"F–Zr–F": [109, 110]}, "centre's_charge_e": {"intrinsic": 1.98, "Bader": 2.78}, "dipole_moment_D": 0.0, "highest_filled_level_eV": -12.21, "orbital_gap_eV": 11.0, "zero_point_energy_kJ_per_mol": 21.3, "entropy_at_298_K_J_per_mol_K": 322, "strongest_harmonic_infrared_bands_[cm⁻¹,km/mol]": [[173, 78], [680, 639]], "atoms_Å": "Zr 0.000 0.000 0.000; F -0.240 1.356 -1.296; F 0.973 0.693 1.466; F 0.957 -1.440 -0.766; F -1.689 -0.608 0.596"}}, {"species": "ZrF3", "name": "zirconium trifluoride", "formula": "F3Zr", "spin": "doublet", "⟨S²⟩_in_ωB97M-V": 0.751, "starts_relaxed": {"by the learned potential": 16, "by DFT, until clearly higher": 5}, "in_PBE0-D3(BJ)": {"bonds_to_the_centre": [{"ligand": "F", "count": 3, "distances_Å": {"Zr–F": 1.9}, "bond_order": 0.84, "relaxed_force_constant_N_per_m": 390, "ligand's_intrinsic_charge_e": -0.51}], "angles_degrees": {"F–Zr–F": [120]}, "centre's_charge_e": {"intrinsic": 1.52, "Bader": 2.17}, "centre's_intrinsic_spin_population": 1.02, "dipole_moment_D": 0.0, "highest_filled_level_eV": -5.88, "orbital_gap_eV": 3.57, "zero_point_energy_kJ_per_mol": 14.1, "entropy_at_298_K_J_per_mol_K": 312, "strongest_harmonic_infrared_bands_[cm⁻¹,km/mol]": [[160, 21], [671, 419]], "atoms_Å": "Zr 0.000 0.000 0.000; F 0.396 1.121 -1.483; F 1.314 -0.306 1.338; F -1.711 -0.814 0.145"}}, {"species": "F", "name": "fluorine atom", "formula": "F", "smiles": "[F]", "spin": "doublet", "⟨S²⟩_in_ωB97M-V": 0.752}], "run_times": ["search over shapes, conformers and spins, with the learned potential OrbMol-v2, 2 runs (4 to 5 atoms): 10 to 16 s each on 4 vCPUs (AMD EPYC).", "PBE0-D3(BJ) relaxations and vibrations, in the DFT code, 3 runs (1 to 5 atoms): 4 to 458 s each on 4 vCPUs (AMD EPYC).", "single points in four functionals, with PBE0's charges and bond orders, in the DFT code, 3 runs (1 to 5 atoms): 3 to 85 s each on 4 vCPUs (AMD EPYC).", "PBE0 single points without and with spin–orbit coupling, in the DFT code, 3 runs (2 to 5 atoms): 3 to 32 s each on 4 vCPUs (AMD EPYC).", "CCSD(T) in a triple-zeta basis, and MP2 in a quadruple-zeta one, in the DFT code, 2 runs (4 to 5 atoms): 29 to 85 s each on 8 vCPUs (AMD EPYC).", "CCSD(T) in a triple-zeta basis, and MP2 in a quadruple-zeta one, in the DFT code (1 atoms): 4 s on 4 vCPUs (AMD EPYC).", "PBE0-D3(BJ) single points of the two unrelaxed fragments, in the DFT code (4 atoms): 12 s on 4 vCPUs (AMD EPYC)."]}